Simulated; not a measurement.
{"title": "A matched pair for the selective deposition of W: WCl₅, with SiMe₃(NMe₂) as the inhibitor, on TiN(100) and on Al₂O₃", "precursor": "WCl₅ [tungsten pentachloride]", "inhibitor": "SiMe₃(NMe₂) [(dimethylamino)trimethylsilane]", "co-reactant": "H₂ [hydrogen]", "series": ["Selective deposition: each precursor, after SiMe₃(NMe₂) [(dimethylamino)trimethylsilane], on two surfaces. The first is bare TiN(100), and the second is amorphous Al₂O₃ with 7.2 OH per nm²", "Selective deposition: WCl₅ [tungsten pentachloride], after each inhibitor, on two surfaces. The first is bare TiN(100), and the second is amorphous Al₂O₃ with 7.2 OH per nm²"], "method": "Plane-wave PAW DFT, on periodic slabs. Learned potentials quenched any glass and proposed the poses and paths, and r²SCAN+rVV10 refined the lowest, so it gives the structures, bond lengths and charges. The other functionals' energies are single points on those structures, with hybrids only where the slab has a gap. A lower pose or path may exist, and only a few sorts of first reaction were searched. On a layer those were up to three sorts at what is left of the surface, and one attack on the inhibitor.", "known_errors": "Such calculations failed our test of whether they predict a measured selectivity. A kinetic rule, which we fixed beforehand, turned their energies into a call of growth on one surface, on the other, or with no selectivity. It was right for 22 of 50 published cases (44%), where always saying “no selectivity” is right for 25. Of the 25 selective cases it got 6 and had 3 backwards, and it called 9 of the other 25 selective. Where all the functionals agreed it was right for 19 of 38. On 24 further cases it got 11, as does that same guess. This tests the slabs, the energies and that rule together, and says nothing of any one energy's accuracy. The simpler comparisons of rates that are given here weren't tested themselves, and neither they nor the methods' agreement should be read as a forecast of whether or where a film grows. Each surface is one small, ideal patch, which is taken to stay as it is. A rate is that of the most reactive site that was found, however scarce, so a face with few such sites can seem as reactive as one with many. Steps, grain boundaries, dirt, later reactions, the precursor's decomposition in the gas and the growth of nuclei are left out, so a ratio of first steps' rates isn't a film's selectivity. This method's transition states missed our check against measurements: r²SCAN+rVV10 put 18 of 19, mostly of small molecules on silicon and metals, lower against the gas than experiments do, and was off by 0.38 eV on average (76% of their mean size, or 3.7 decades in a rate at 250 °C), and rev-vdW-DF2 by 0.30 eV (59%). A second check judged r²SCAN+rVV10's mean errors by pass marks that we fixed beforehand. Its measurements are mostly of small molecules, and its desorptions mostly of weakly bound ones, near 200 K. The 55 free-energy barriers to desorption from metals were 22% off, mostly too high, which passes, but is no better than guessing one value for all (rev-vdW-DF2 was 30% off, mostly too low, and misses). Without Au and Ag r²SCAN+rVV10's error is 32%, which would miss. The 31 on bare oxides and graphite were 18% off, which passes (rev-vdW-DF2 was 29% off, and misses). The 20 prefactors of desorption were 1.5 decades off, mostly too high, which only just passes, but is no better than guessing one value for all. The 16 free-energy barriers to a first reaction on metals were 26% off, mostly too low, which misses (rev-vdW-DF2 was 26% off, mostly too low, and misses). The 14 free-energy barriers to a layer's decomposition on metals were 51% off, mostly too high, which misses, and is no better than guessing one value for all (rev-vdW-DF2 was 50% off, and misses). The worst was four times too high, in a perfect layer that left its fragments no free site, and 3 more layers gave no value. The 10 chances that a precursor reacts at a collision were 4.2 decades off, too high in 8, which misses, and is no better than guessing one value for all (rev-vdW-DF2 was 4.0 decades off, too high in 8, and misses). About half of those references are our estimates from the dose that saturates a face, whereas the calculation is for its best site. The 12 chances that H₂ or CH₄ reacts at a collision with a metal were 1.6 decades off, too high in 12, which passes (rev-vdW-DF2 was 1.0 decades off, too high in 10, and passes). The 43 full layers' densities were 27% off, which misses. On metals the outcome was right for 42 of 43 molecules that react on heating, and 18 of 27 that leave whole, which misses. Another 5 of its slowest cases hadn't ended. No rate was checked for a precursor of Mo, Ru or Hf, on a native oxide, or for any precursor on a layer. The Al₂O₃ slab isn't in its lowest form. The values here count from the slab as it was prepared, unless they say otherwise.", "definitions": "Energies are electronic ones, in eV, with no zero-point term. A binding energy, a top and a reaction energy count from the surface and the molecule apart, and are negative where they lie lower. A reaction's top is its highest saddle, or what stands in for one, and its products may lie higher still. Its barrier is that top above the whole molecule's bound state, as it's given. No barrier was searched between that state and the gas or a path's start, so the desorption barrier is taken as the binding's size. A reaction's values are those of the site where its path was followed, and its product may lie lower at another. A table of the fastest reaction's rates takes each method's own fastest at each temperature. But on a layer each reaction's way in from the gas was followed too, and gives the top where it's the harder step. A layer's loss counts from the intact layer, with any co-reactant apart. It's that of one of the better-held molecules, so a weaker one may go sooner, and the last ones later. A method that has no value for it is given r²SCAN+rVV10's in the fates. Those and the uptakes are a freshly dosed layer's, before any co-reactant. A star marks what is bound to the surface, and ·H a molecule or ligand that has taken up a hydrogen.", "rates": {"about": "Rates are by transition-state theory, from each named method's energies on r²SCAN+rVV10's structures, with a value for each temperature. The spread is the range of the methods' logarithms. rev-vdW-DF2 and optB88-vdW are close kin, so their agreement shows little. Gases are ideal, with their translation, rigid rotation, symmetry number and spin. Calculated vibrations are r²SCAN+rVV10's harmonic ones, of the whole molecule and of the surface's light atoms that it engages. A small imaginary one counts as real, and any under 50 cm⁻¹ is raised to that. Vibrations from the clean face are r²SCAN+rVV10's harmonic ones for the same sort of state without the inhibitor, so they leave out any entropy that crowding takes. Estimated vibrations come from a rule of ours, which turns a gas's rigid motions into soft vibrations and is fitted to calculated ones, so their prefactors are only typical ones. On 919 calculated states, most of them outside that fit, it misses the free energy's thermal part by 12% on average (about 13-fold in a rate at 280 °C), and by far more with bulky ligands, so it's shifted to match a like calculated state where there is one. Every site is taken to cover 0.2 nm², to match the calculated one, to ignore its neighbours and to trap each molecule that strikes it while it's empty. Desorption follows from that by detailed balance. “At once” marks a constant over kT/h, about 10¹³ s⁻¹, where this theory fails and no spread is given. A reaction's rate is how fast an unreacted site is converted for good, if that were its only reaction. A product can fall back until its by-product leaves, or until a further step uses it up, which is assumed to take a second. Only the time that a site spends unreacted is counted, so a rate can exceed that step's. A layer's group that leaves as a molecule counts as lost only once it's in the gas. An H atom that splits off an arriving molecule on a metal is assumed not to return. The rate includes the wait for a molecule, so it can't exceed the collisions, and methods that all reach that limit may still differ on the barrier. Tunnelling, other conformers and a weakly bound molecule's free gliding are left out, so the spread isn't the whole error. These are single steps on an ideal face, and not rates of growth.", "celsius": [250, 400, 550], "pressures_Pa": {"precursor": 10, "inhibitor": 100, "co-reactant": 100}}, "surfaces": {"TiN(100)": {"is": "bare TiN(100)", "work_function_eV": {"r²SCAN+rVV10": 2.79}}, "Al₂O₃": {"is": "amorphous Al₂O₃ with 7.2 OH per nm²", "note": "This is one patch of 1.1 nm² of one glass, whose sites differ from each other and from other patches'.", "slab's_band_edges_from_the_vacuum_eV": {"r²SCAN+rVV10": {"highest_filled": -6.72, "lowest_empty": -2.14}, "HSE06-D3(BJ)": {"highest_filled": -7.6, "lowest_empty": -1.92}}}}, "precursor_on_the_clean_surfaces": {"TiN(100)": {"cell": "1.16 nm², 104 atoms before the gas, 3×3 k-points and 510 eV", "whole_molecule": {"held_by": "1 bond between its W and the face's N and 4 bonds between its Cl and the face's Ti", "shortest_distances_Å": {"its W to the face's N": 2.14, "its Cl to the face's Ti": 2.42}, "its_most_stretched_bond": "W–Cl, by 9%", "bader_charge_of_the_bound_molecule_e": -1.29, "binding_energy_eV": {"r²SCAN+rVV10": -5.82, "rev-vdW-DF2": -5.18, "optB88-vdW": -5.33, "spread": "0.64 eV (11%)"}, "vibrations": "calculated", "desorption": {"log10_prefactor_per_second_at_400_C": 19.2, "log10_rate_constant_per_second": {"r²SCAN+rVV10": [-35.5, -23.3, -15.6], "rev-vdW-DF2": [-29.3, -18.5, -11.6], "optB88-vdW": [-30.8, -19.7, -12.6], "spread": [6.2, 4.8, 4.0]}}}, "fastest_reaction_by_r²SCAN+rVV10_at_400_C": {"equation": "WCl₅ → WCl₄* + Cl*", "doubts": ["Some of these results are doubtful; see the notes after them."], "sort": "scission of its W–Cl bond", "lengths_at_its_top_Å": {"W–Cl, parting": 3.32}, "bader_charge_of_the_gas's_atoms_at_its_end_e": -1.61, "reaction_energy_eV": {"r²SCAN+rVV10": -5.9, "rev-vdW-DF2": -5.25, "optB88-vdW": -5.43, "spread": "0.65 eV (11%)"}, "vibrations": "calculated", "log10_prefactor_per_second_at_400_C": 12.8, "notes_on_the_results": {"doubts": ["By r²SCAN+rVV10 at 400 °C its product mostly falls back, so its rate rests on the assumed further step, and would be higher if that is quicker."]}}}, "Al₂O₃": {"cell": "1.11 nm², 111 atoms before the gas, 1×1 k-points and 540 eV", "doubts": ["Some of these results are doubtful; see the notes after them."], "whole_molecule": {"held_by": "1 bond between its W and the face's O and 4 hydrogen bonds between its Cl and the face's H", "shortest_distances_Å": {"its W to the face's O": 1.79, "its Cl to the face's H": 2.18}, "its_most_stretched_bond": "W–Cl, by 13%", "bader_charge_of_the_bound_molecule_e": -0.5, "binding_energy_eV": {"r²SCAN+rVV10": -2.66, "rev-vdW-DF2": -2.24, "optB88-vdW": -2.47, "HSE06-D3(BJ)": -2.87, "ωB97M-V": -2.92, "spread": "0.68 eV (26%)"}, "vibrations": "calculated", "desorption": {"log10_prefactor_per_second_at_400_C": 18.2, "log10_rate_constant_per_second": {"r²SCAN+rVV10": [-5.6, -0.3, 3.0], "rev-vdW-DF2": [-1.6, 2.8, 5.6], "optB88-vdW": [-3.8, 1.1, 4.2], "HSE06-D3(BJ)": [-7.7, -1.9, 1.7], "ωB97M-V": [-8.2, -2.3, 1.4], "spread": [6.6, 5.1, 4.2]}}}, "fastest_reaction_by_r²SCAN+rVV10_at_400_C": {"equation": "O–H* + WCl₅ → O–WCl₄* + HCl", "doubts": ["Some of these results are doubtful; see the notes after them."], "sort": "exchange of its Cl with the face's O–H", "lengths_at_its_top_Å": {"O–H, parting": 1.29, "H–Cl, forming": 1.49, "W–O, forming": 1.86}, "reaction_energy_with_the_by_product_in_the_gas_eV": {"r²SCAN+rVV10": -1.63, "rev-vdW-DF2": -1.47, "optB88-vdW": -1.64, "HSE06-D3(BJ)": -1.86, "spread": "0.39 eV (24%)"}, "desorption_barrier_of_the_by_product_eV": {"r²SCAN+rVV10": 0.49, "rev-vdW-DF2": 0.42, "optB88-vdW": 0.5, "HSE06-D3(BJ)": 0.5, "spread": "0.08 eV (16%)"}, "vibrations": "calculated", "log10_prefactor_per_second_at_400_C": 13.6, "notes_on_the_results": {"doubts": ["Another proposed path, which might be lower, came to nothing in DFT."]}}, "other_reactions": [{"equation": "WCl₅ → WCl₄* + Cl*", "doubts": ["Some of these results are doubtful; see the notes after them."], "r²SCAN+rVV10": {"reaction_energy_eV": -1.82}, "notes_on_the_results": {"doubts": ["At 400 °C its product mostly falls back.", "Its product is only a shoulder just past the saddle, and no settled form of it was found.", "Its top has no imaginary vibration among the atoms that were moved, so it's very flat, or needs more of the face to move."]}}], "notes_on_the_results": {"doubts": ["2 of the face's protons moved to, or well towards, another atom under the bound molecule. The binding includes that, and no barrier to it was searched for."]}}}, "inhibitor_on_the_clean_surfaces": {"TiN(100)": {"cell": "1.16 nm², 104 atoms before the gas, 3×3 k-points and 510 eV", "whole_molecule": {"held_by": "1 bond between its N and the face's Ti", "shortest_distances_Å": {"its N to the face's Ti": 2.53}, "its_most_stretched_bond": "Si–N, by 3%", "bader_charge_of_the_bound_molecule_e": -0.07, "binding_energy_eV": {"r²SCAN+rVV10": -1.21, "rev-vdW-DF2": -0.98, "optB88-vdW": -1.16, "spread": "0.23 eV (19%)"}, "vibrations": "calculated", "desorption": {"log10_prefactor_per_second_at_400_C": 19.1, "log10_rate_constant_per_second": {"r²SCAN+rVV10": [8.7, 11.0, 12.5], "rev-vdW-DF2": [10.9, 12.7, "at once"], "optB88-vdW": [9.2, 11.4, 12.8], "spread": [2.2, 1.7, null]}}}, "fastest_reaction_by_r²SCAN+rVV10_at_400_C": {"equation": "SiMe₃(NMe₂) → C₅H₁₄NSi* + H*, by C–H scission, on the face's metal atoms", "doubts": ["Some of these results are doubtful; see the notes after them."], "sort": "scission of one of its C–H bonds on the face's metal atoms", "lengths_at_its_top_Å": {"C–H, parting": 1.67}, "bader_charge_of_the_gas's_atoms_at_its_end_e": -1.1, "vibrations": "calculated", "log10_prefactor_per_second_at_400_C": 12.4, "notes_on_the_results": {"doubts": ["By r²SCAN+rVV10 at 400 °C its H could return within a second, so its rate holds only if that H is carried off."]}}, "other_reactions": [{"equation": "SiMe₃(NMe₂) → C₅H₁₄NSi* + H*, by C–H scission, with the H going to the face's N", "notes_on_the_results": {"doubts": ["At 400 °C its product mostly falls back."]}}, {"equation": "SiMe₃(NMe₂) → SiMe₃* + NMe₂*", "notes_on_the_results": {"doubts": ["At 400 °C its product mostly falls back."]}}]}, "Al₂O₃": {"cell": "1.11 nm², 111 atoms before the gas, 1×1 k-points and 540 eV", "whole_molecule": {"held_by": "1 bond between its N and the face's Al", "shortest_distances_Å": {"its N to the face's Al": 2.11}, "its_most_stretched_bond": "Si–N, by 6%", "bader_charge_of_the_bound_molecule_e": 0.01, "binding_energy_eV": {"r²SCAN+rVV10": -1.18, "rev-vdW-DF2": -1.04, "optB88-vdW": -1.27, "HSE06-D3(BJ)": -1.15, "ωB97M-V": -1.3, "spread": "0.26 eV (22%)"}, "vibrations": "calculated", "desorption": {"log10_prefactor_per_second_at_400_C": 19.9, "log10_rate_constant_per_second": {"r²SCAN+rVV10": [10.2, 12.4, "at once"], "rev-vdW-DF2": [11.6, "at once", "at once"], "optB88-vdW": [9.4, 11.7, 13.2], "HSE06-D3(BJ)": [10.5, 12.6, "at once"], "ωB97M-V": [9.1, 11.5, 13.0], "spread": [2.5, null, null]}}}, "fastest_reaction_by_r²SCAN+rVV10_at_400_C": {"equation": "O–H* + SiMe₃(NMe₂) → O–SiMe₃* + HNMe₂", "doubts": ["Some of these results are doubtful; see the notes after them."], "sort": "exchange of its NMe₂ with the face's O–H", "lengths_at_its_top_Å": {"O–H, parting": 1.99, "H–N, forming": 1.04, "Si–O, forming": 2.71}, "reaction_energy_with_the_by_product_in_the_gas_eV": {"r²SCAN+rVV10": -1.04, "rev-vdW-DF2": -0.95, "optB88-vdW": -1.1, "HSE06-D3(BJ)": -1.12, "ωB97M-V": -1.07, "spread": "0.17 eV (16%)"}, "desorption_barrier_of_the_by_product_eV": {"r²SCAN+rVV10": 0.86, "rev-vdW-DF2": 0.82, "optB88-vdW": 0.94, "HSE06-D3(BJ)": 0.86, "ωB97M-V": 0.81, "spread": "0.13 eV (15%)"}, "vibrations": "calculated", "log10_prefactor_per_second_at_400_C": 13.1, "notes_on_the_results": {"doubts": ["Its saddle is very loose, or another motion's."]}}, "other_reactions": [{"equation": "SiMe₃(NMe₂) → SiMe₃* + NMe₂*", "notes_on_the_results": {"doubts": ["At 400 °C its product mostly falls back."]}}]}}, "inhibitor_layers": {"TiN(100)": {"form": "a layer of SiC₅H₁₄N from SiMe₃(NMe₂), held by C–Ti and N–Ti bonds (SiMe₃(NMe₂) → SiC₅H₁₄N* + ½ H₂)", "doubts": ["Some of these results are doubtful; see the notes after them."], "molecules_in_the_cell": 4, "molecules_per_nm2": 2.2, "height_Å": 5.5, "bonds_to_the_face": {"C–Ti": {"for_each_molecule": 1.0, "mean_Å": 2.22}, "N–Ti": {"for_each_molecule": 1.0, "mean_Å": 2.41}}, "share_of_the_face_hidden_from_above": 0.92, "widest_opening_from_above_Å": 1.5, "widest_opening_with_one_missing_Å": 5.3, "energy_of_adding_the_first_eV": {"r²SCAN+rVV10": -0.99, "rev-vdW-DF2": -0.67, "optB88-vdW": -0.88, "spread": "0.32 eV (32%)"}, "notes_on_the_results": {"doubts": ["By r²SCAN+rVV10 this form wouldn't be taken up in 100 s at 100 Pa and then stay for a second, between 100 and 300 °C, so the layer may not form.", "The program warned of the cell with 1 molecule (density in vacuum).", "The program warned of the cell with 2 molecules (density in vacuum).", "The program warned of the cell with 3 molecules (density in vacuum).", "The program warned of the cell with 4 molecules (density in vacuum).", "The program warned of the cell with 5 molecules (density in vacuum).", "The program warned of the layer with a hole (density in vacuum)."]}}, "Al₂O₃": {"form": "a layer of SiC₃H₉ from SiMe₃(NMe₂), held by Si–O bonds, in place of some of the face's H (SiMe₃(NMe₂) + H* → SiC₃H₉* + C₂H₇N)", "molecules_in_the_cell": 3, "molecules_per_nm2": 2.7, "height_Å": 3.8, "bonds_to_the_face": {"Si–O": {"for_each_molecule": 1.0, "mean_Å": 1.63}}, "share_of_the_face_hidden_from_above": 0.8, "widest_opening_from_above_Å": 3.7, "widest_opening_with_one_missing_Å": 4.5, "face's_protons_left_in_the_cell": {"O–H": 5}, "energy_of_adding_the_first_eV": {"r²SCAN+rVV10": -1.11, "rev-vdW-DF2": -0.98, "optB88-vdW": -1.13, "HSE06-D3(BJ)": -1.21, "ωB97M-V": -1.12, "spread": "0.23 eV (21%)"}, "loss_by_heat": {"equation": "C₃H₉OSi* + H* → C₃H₁₀OSi", "reaction_energy_with_the_by_product_in_the_gas_eV": {"r²SCAN+rVV10": 1.61, "rev-vdW-DF2": 1.56, "optB88-vdW": 1.82, "HSE06-D3(BJ)": 1.65, "ωB97M-V": 1.65, "spread": "0.26 eV (16%)"}, "vibrations": "calculated", "log10_rate_per_molecule_per_second": {"r²SCAN+rVV10": [4.3, 7.5, 9.4], "rev-vdW-DF2": [4.7, 7.9, 9.7], "optB88-vdW": [2.3, 6.0, 8.3], "HSE06-D3(BJ)": [3.9, 7.2, 9.1], "ωB97M-V": [3.8, 7.2, 9.2], "spread": [2.4, 1.9, 1.4]}}, "loss_by_H₂": {"equation": "C₃H₉OSi* + H₂ → C₃H₁₀OSi + H*", "reaction_energy_with_the_by_product_in_the_gas_eV": {"r²SCAN+rVV10": 2.01, "rev-vdW-DF2": 1.84, "optB88-vdW": 2.13, "HSE06-D3(BJ)": 1.99, "ωB97M-V": 2.03, "spread": "0.29 eV (14%)"}, "vibrations": "calculated", "log10_rate_per_molecule_per_second": {"r²SCAN+rVV10": [-15.1, -11.0, -8.3], "rev-vdW-DF2": [-14.9, -10.7, -8.1], "optB88-vdW": [-15.8, -11.5, -8.7], "HSE06-D3(BJ)": [-14.8, -10.7, -8.1], "ωB97M-V": [-16.5, -12.0, -9.2], "spread": [1.7, 1.3, 1.1]}}}}, "precursor_on_a_full_layer": {"TiN(100)": "It wasn't calculated, since this layer isn't shown to stay at any of these temperatures, by any of the methods.", "Al₂O₃": {"note": "These take the layer as given, though r²SCAN+rVV10 doesn't show it to stay at 250 or 400 or 550 °C.", "cell": "1.11 nm², with 147 atoms in the slab and its layer, 1×1 k-points and a cutoff of 540 eV", "doubts": ["Some of these results are doubtful; see the notes after them."], "not_searched": ["The clean face's reaction WCl₅ → WCl₄* + Cl* wasn't searched here."], "whole_molecule": {"held_by": "hydrogen bonding of its Cl to the face's H", "shortest_distances_Å": {"its Cl to the face's H": 2.43}, "height_of_its_W_above_the_undisturbed_layer's_highest_heavy_atom_Å": 0.5, "bader_charge_of_the_bound_molecule_e": -0.01, "binding_energy_eV": {"r²SCAN+rVV10": -0.68, "rev-vdW-DF2": -0.57, "optB88-vdW": -0.88, "HSE06-D3(BJ)": -0.87, "spread": "0.31 eV (46%)"}, "vibrations": "estimated", "desorption": {"log10_prefactor_per_second_at_400_C": 16.7, "log10_rate_constant_per_second": {"r²SCAN+rVV10": [11.5, 12.7, "at once"], "rev-vdW-DF2": [12.6, "at once", "at once"], "optB88-vdW": [9.6, 11.2, 12.2], "HSE06-D3(BJ)": [9.7, 11.2, 12.2], "spread": [3.0, null, null]}}}, "other_reactions": [{"equation": "O–[C₃H₉Si]* + WCl₅ → O–WCl₄* + [C₃H₉Si]Cl, where the inhibitor's group is in square brackets", "r²SCAN+rVV10": {"reaction_energy_with_the_by_product_in_the_gas_eV": -0.74}}], "notes_on_the_results": {"doubts": ["D3's coefficients for W switch near these structures, by a step of about 0.09 eV for each such atom, so HSE06-D3(BJ)'s values are less sure."]}}}, "precursor_on_a_layer_with_one_molecule_missing": {"TiN(100)": "It wasn't calculated, since this layer isn't shown to stay at any of these temperatures, by any of the methods.", "Al₂O₃": {"note": "These take the layer as given, though r²SCAN+rVV10 doesn't show it to stay at 250 or 400 or 550 °C.", "cell": "1.11 nm², with 135 atoms in the slab and its layer, 1×1 k-points and a cutoff of 540 eV", "doubts": ["Some of these results are doubtful; see the notes after them."], "not_searched": ["The clean face's reaction WCl₅ → WCl₄* + Cl* wasn't searched here."], "whole_molecule": {"held_by": "bonding of its W to the face's O and hydrogen bonding of its Cl to the face's H", "shortest_distances_Å": {"its Cl to the face's H": 2.12, "its W to the face's O": 2.1}, "height_of_its_W_above_the_undisturbed_layer's_highest_heavy_atom_Å": -1.2, "bader_charge_of_the_bound_molecule_e": -0.17, "binding_energy_eV": {"r²SCAN+rVV10": -1.6, "rev-vdW-DF2": -1.36, "optB88-vdW": -1.69, "HSE06-D3(BJ)": -1.77, "spread": "0.41 eV (26%)"}, "vibrations": "estimated", "desorption": {"log10_prefactor_per_second_at_400_C": 17.8, "log10_rate_constant_per_second": {"r²SCAN+rVV10": [2.5, 5.9, 8.1], "rev-vdW-DF2": [4.8, 7.7, 9.5], "optB88-vdW": [1.6, 5.2, 7.5], "HSE06-D3(BJ)": [0.8, 4.6, 7.0], "spread": [4.0, 3.1, 2.5]}}}, "fastest_reaction_by_r²SCAN+rVV10_at_400_C": {"equation": "O–H* + WCl₅ → O–WCl₄* + HCl", "doubts": ["Some of these results are doubtful; see the notes after them."], "sort": "exchange of its Cl with the face's O–H", "lengths_at_its_top_Å": {"O–H, parting": 1.55, "H–Cl, forming": 1.37, "W–O, forming": 1.73}, "reaction_energy_with_the_by_product_in_the_gas_eV": {"r²SCAN+rVV10": -1.47, "rev-vdW-DF2": -1.32, "optB88-vdW": -1.59, "HSE06-D3(BJ)": -1.79, "spread": "0.47 eV (32%)"}, "desorption_barrier_of_the_by_product_eV": {"r²SCAN+rVV10": 0.5, "rev-vdW-DF2": 0.45, "optB88-vdW": 0.53, "HSE06-D3(BJ)": 0.49, "spread": "0.08 eV (16%)"}, "vibrations": "from the clean face and estimated", "log10_prefactor_per_second_at_400_C": 13.2, "notes_on_the_results": {"doubts": ["Its saddle wasn't followed down to the reactants and the products.", "Its saddle is so flat that the precursor's and the reacting atoms' vibrations show no unstable mode, so it may be only a shoulder.", "Other bonds changed too, or an inhibitor was pushed up, and the energies include that."]}}, "other_reactions": [{"equation": "O–[C₃H₉Si]* + WCl₅ → O–WCl₄* + [C₃H₉Si]Cl, where the inhibitor's group is in square brackets", "r²SCAN+rVV10": {"reaction_energy_with_the_by_product_in_the_gas_eV": -1.22}}], "notes_on_the_results": {"doubts": ["D3's coefficients for W switch near these structures, by a step of about 0.08 eV for each such atom, so HSE06-D3(BJ)'s values are less sure."]}}}, "comparison": {"about": "These are calculated steps on ideal slabs, and no forecast of whether or where a film grows, even where the methods agree. A rule that we built on such steps called 22 of 50 published cases of selective deposition rightly (44%), where always saying “no selectivity” gets 25. What follows comes from the same states as the rates above. The precursor's uptake is how often an empty site gains it for at least a second. Where the bound molecule stays that long, every collision is assumed to count, less any that a calculated saddle before that state turns back. Otherwise it's the collisions times the chance of its likeliest reaction that leaves its central atom there. It has a range where a product can fall back or carry that atom off, or where the whole molecule, if it ignored its neighbours, would fill most sites but leaves within a second, as the further step that uses that state up takes a second or no time. Where r²SCAN+rVV10 has a by-product leave within that second, its calculated exit is the further step, and gives no range. By our own criterion the inhibitor stays where a lone molecule takes the layer's form within 100 s at 100 Pa, and then can't return to the gas within a second. A form that loses an H to a metal, or an acidic one to a bare metallic nitride's N or a metal's adsorbed O (whose hop to the metal is assumed), stays instead unless it's over 0.2 eV uphill in free energy, with that H adsorbed or gone as H₂ at 0.1 Pa, and always where we lack the H's energy. The layer is then taken to be complete, unless heat removes one of its molecules, or takes one over the top of a scission on a metal (other than a β hydrogen's), within a second, which may only thin it, and the precursor then has no rate. Nor has it where a form that wouldn't last crosses such a top, or loses one of two fragments other than H, sooner than it returns to the gas. Otherwise, where no form stays the surface is taken to be clean, though a few molecules may still break there, and where only another form does, whose layer wasn't calculated, the precursor has no rate. A layer is full by our own cut-off on what a further molecule gains, and a missing molecule's site is as it was before the inhibitor came. Further bonds, cross-links and reactions of a molecule's leftover ligands are left out, and only a few sorts of loss were searched. A form that has given off a by-product is assumed not to return, though on a hydroxylated oxide it might, by taking a neighbouring OH's proton.", "the_inhibitor's_fate": {"TiN(100)": {"r²SCAN+rVV10": ["reacts too slowly to stay", "reacts too slowly to stay", "reacts too slowly to stay"], "rev-vdW-DF2": ["reacts too slowly to stay", "doesn't stay", "doesn't stay"], "optB88-vdW": ["reacts too slowly to stay", "reacts too slowly to stay", "doesn't stay"]}, "Al₂O₃": {"r²SCAN+rVV10": ["thins or decomposes", "thins or decomposes", "thins or decomposes"], "rev-vdW-DF2": ["thins or decomposes", "thins or decomposes", "thins or decomposes"], "optB88-vdW": ["thins or decomposes", "thins or decomposes", "thins or decomposes"], "HSE06-D3(BJ)": ["thins or decomposes", "thins or decomposes", "thins or decomposes"], "ωB97M-V": ["thins or decomposes", "thins or decomposes", "thins or decomposes"]}}, "log10_of_the_precursor's_uptake_on_TiN(100)_over_that_on_Al₂O₃": {"without the inhibitor": {"r²SCAN+rVV10": [0.0, 0.0, 0.0], "rev-vdW-DF2": [0.0, 0.0, 0.0], "optB88-vdW": [0.0, 0.0, 0.0], "spread": [0.0, 0.0, 0.0]}}, "at_400_C": {"the inhibitor": "By r²SCAN+rVV10, on TiN(100) the inhibitor reacts too slowly to stay, and on Al₂O₃ it thins or decomposes. On TiN(100) the inhibitor would react in about 10^3.9 s, so a longer dose or a slightly lower barrier would leave some of it. On Al₂O₃ heat removes a better-held molecule of the layer in about 10^-8 s (C₃H₉OSi* + H* → C₃H₁₀OSi, +1.6 eV). What that leaves can differ from the calculated gap.", "without the inhibitor": "By r²SCAN+rVV10, on TiN(100) the precursor binds by 5.8 eV and stays, and is assumed to be taken up at every collision, which is an upper limit, as any barrier on its way in is left out. On Al₂O₃ the precursor binds by 2.7 eV and stays, and is assumed to be taken up at every collision, which is an upper limit, as any barrier on its way in is left out. Its calculated uptake is within tenfold on the two by all 3 methods. It's over 1 s⁻¹ on both by all 3 methods."}}, "run_times": {"about": "Measured hours of all the calculations that this pair draws on, most of which other records share. A card is a GPU.", "programs": ["dft", "dft", "PET-MAD-S 1.6.0", "simple-dftd3 1.7"], "r²SCAN+rVV10": {"core_hours": 945.85}, "rev-vdW-DF2": {"core_hours": 73.53}, "optB88-vdW": {"core_hours": 67.58}, "HSE06-D3(BJ)": {"core_hours": 53.4, "card_hours": 0.12}, "ωB97M-V": {"core_hours": 35.81, "card_hours": 0.18}, "searches, and other runs": {"core_hours": 592.79, "card_hours": 0.25}}}